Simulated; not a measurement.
{"formula": "C14H7N4O12Rb", "space_group": "P-1", "property": "band gap", "method": {"name": "HSE06, without phonons or spin–orbit coupling, but for the values that name the coupling", "program": "dft", "known_error": "In our tests on 150 semiconductors to which it gave 1 to 4 eV, HSE06 missed the measured gap by 0.3 eV on average, and was up to about 1 eV too narrow in ionic ones."}, "notes": ["HSE06's band edges were sought on its k-mesh, at points where the ground state's bands lie at or near their edges, and where its own levels pointed to a narrower gap. So a place that symmetry doesn't fix is usually taken from those bands, and is only rough.", "Coordinates of k are in the reciprocal axes of the conventional cell."], "values": {"band_gap_eV": 3.59, "gap_type": "indirect, but nearly direct", "valence_top_at": "zone-boundary point k = (0.5, 0, 0)", "conduction_bottom_at": "near k = (0.1, 0.18, −0.17)", "least_direct_gap_eV": 3.61, "least_direct_gap_at": "zone-boundary point k = (0.5, 0.5, 0)", "band_gap_with_spin_orbit_eV": 3.59}, "structure": {"cell": {"a": 9.187, "b": 9.38, "c": 11.234, "alpha": 69.32, "beta": 84.05, "gamma": 69.27}, "sites": [["Rb", "2i", 0.0967, 0.2364, 0.1334], ["C", "2i", 0.021, 0.4177, 0.7836], ["C", "2i", 0.0407, 0.3022, 0.6096], ["C", "2i", 0.1108, 0.3062, 0.7118], ["C", "2i", 0.1204, 0.1884, 0.5524], ["C", "2i", 0.2614, 0.2016, 0.7512], ["C", "2i", 0.2689, 0.0795, 0.5911], ["C", "2i", 0.2884, 0.5373, 0.9766], ["C", "2i", 0.3373, 0.0908, 0.69], ["C", "2i", 0.3686, 0.6209, 0.2817], ["C", "2i", 0.3705, 0.7196, 0.1574], ["C", "2i", 0.4005, 0.582, 0.76], ["C", "2i", 0.4022, 0.4783, 0.8848], ["C", "2i", 0.4846, 0.675, 0.0738], ["C", "2i", 0.4857, 0.4711, 0.3207], ["O", "2i", 0.0871, 0.423, 0.8722], ["O", "2i", 0.0798, 0.714, 0.595], ["O", "2i", 0.1106, 0.0671, 0.4086], ["O", "2i", 0.1213, 0.5027, 0.252], ["O", "2i", 0.1333, 0.8989, 0.1833], ["O", "2i", 0.2036, 0.6792, 0.9482], ["O", "2i", 0.2517, 0.9694, 0.0068], ["O", "2i", 0.2961, 0.4257, 0.0877], ["O", "2i", 0.3744, 0.4162, 0.5172], ["O", "2i", 0.4096, 0.7624, 0.5076], ["O", "2i", 0.4398, 1.0024, 0.1871], ["O", "2i", 0.44, 0.1176, 0.3233], ["N", "2i", 0.0447, 0.1803, 0.448], ["N", "2i", 0.243, 0.8735, 0.1122], ["N", "2i", 0.497, 0.9825, 0.729], ["N", "2i", 0.4836, 0.3669, 0.4525], ["H", "2i", 0.075, 0.6141, 0.4238], ["H", "2i", 0.2153, 0.4673, 0.1563], ["H", "2i", 0.3173, 0.2059, 0.8292], ["H", "2i", 0.2804, 0.6596, 0.3457], ["H", "2i", 0.3285, -0.0085, 0.5455], ["H", "2i", 0.3121, 0.7008, 0.7274], ["H", "2i", 0.482, 0.756, 0.9772]], "relaxed_in": "r²SCAN+rVV10", "starting_structure": "a measured one from the Crystallography Open Database"}, "ground_state": {"method": "r²SCAN+rVV10", "program": "dft", "energy_above_hull_meV_per_atom": 505, "band_gap_eV": 2.32, "magnetic_order": "none"}, "notes_on_the_results": {"notes": ["Spin–orbit coupling doesn't change the gap in r²SCAN on this structure, and so is taken not to change HSE06's.", "The remaining notes are on the crystal's structure and ground state.", "Its volume ends 8% smaller than in the measured structure from which it began. The calculation leaves out thermal and zero-point expansion."]}, "run_times": {"this_property": ["HSE06 single point with band energies (76 atoms, 8 k-points, bands at 6 k-points): 43 s on 32 vCPUs (AMD EPYC).", "r²SCAN single point, 2 runs (76 atoms): 9 s (12 k-points) and 35 s (48 k-points) on 16 vCPUs (AMD EPYC).", "r²SCAN single point with band energies, 3 runs (76 atoms, 12 k-points): from 20 s (bands at 15 k-points) to 50 s (bands at 94 k-points) on 16 vCPUs (AMD EPYC), summing to 1.9 min.", "r²SCAN+SOC single point with band energies (76 atoms, 12 k-points, with a search for the band edges over many further k-points): 45 s on 16 vCPUs (AMD EPYC).", "Together these used 77 vCPU-minutes.", "Of these, the runs added for a study of the band edges with spin–orbit coupling (methods run: r²SCAN, r²SCAN+SOC) used 54 vCPU-minutes.", "A calculation may also rest on runs that weren't added for it."]}}